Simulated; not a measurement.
{"formula": "Er", "space_group": "P6_3/mmc", "property": "a first look at the mean thermal expansion and, from orthorhombic up, each axis's", "method": {"name": "quasi-harmonic phonons in a learned potential, starting from the crystal as relaxed in r²SCAN", "program": "the learned potential PET-OMat", "settings": {"potential": "PET-OMat"}, "run_in": "PET-OMat", "by_quantity": ["bulk modulus: PET-OMat, Reuss's bound at 300 K, on a structure that the potential relaxed and DFT didn't", "Grüneisen parameter: PET-OMat, quasi-harmonic to first order, on a structure that the potential relaxed and DFT didn't, at 300 K", "heat capacity: PET-OMat, quasi-harmonic to first order, at constant pressure, on a structure that the potential relaxed and DFT didn't, at 300 K", "linear thermal expansion: PET-OMat, quasi-harmonic to first order, on a structure that the potential relaxed and DFT didn't, at 300 K; a mean over directions"], "in_general": "The potential, not DFT, relaxes the crystal, whose phonons are calculated with it pulled and pushed. Grüneisen's relation gives the expansion, at the volume of 0 K. A potential's phonons can change erratically with strain. Which axis expands most is often wrong. The potential gives the forces and stresses. Our own scripts relax the crystal and take its compliance and force constants by finite differences, phonopy interpolates those, and the scripts sum over the modes.", "caveats": ["This first-order formula was chosen here over the full quasi-harmonic one because it matched measured expansions better, and this crystal may have been among those compared.", "Our PAW files hold the 4f electrons of Er in the core, as those of a trivalent ion, so its 4f moments and levels are left out unless a method treats that shell by name."]}, "values": {"mean_linear_thermal_expansion_at_300_K_by_a_learned_potential_in_10⁻⁶/K": 9.7, "mean_linear_thermal_expansion_from_300_to_1000_K_by_a_learned_potential_in_10⁻⁶/K": null, "mean_Grüneisen_parameter_at_300_K_by_a_learned_potential": 0.83, "thermal_pressure_coefficient_at_300_K_by_a_learned_potential_in_MPa/K": 1.09, "Reuss_bulk_modulus_at_300_K_by_a_learned_potential_in_GPa": "37.1 (and 37.8 at 0 K without vibrations)", "heat_capacity_at_constant_pressure_at_300_K_by_a_learned_potential_in_J/(K·mol_of_atoms)": 24.8, "thermal_expansion_along_a_at_300_K_by_a_learned_potential_in_10⁻⁶/K": -2.0, "thermal_expansion_along_b_at_300_K_by_a_learned_potential_in_10⁻⁶/K": -2.0, "thermal_expansion_along_c_at_300_K_by_a_learned_potential_in_10⁻⁶/K": 33.0}, "structure": {"cell": {"a": 3.584, "c": 5.529}, "sites": [["Er", "2c", "1/3", "2/3", 0.25]], "relaxed_in": "r²SCAN", "starting_structure": "a measured one from the Crystallography Open Database"}, "notes_on_the_results": {"notes": ["Thermal expansion, quasi-harmonic to first order, in the learned potential PET-OMat, which learned PBE. The potential itself relaxed the crystal, to 30.95 Å³ per atom, and every value here is for that structure, which DFT didn't relax. The phonons are on a dense mesh, with the crystal pulled and pushed a little. The axes are those of its cell in P6_3/mmc, with a = 3.59 and c = 5.55 Å. The values along them are very unsure: the length of our pulls alone can part two equivalent directions by 10 × 10⁻⁶/K, as it did when hcp Zr was treated as orthorhombic. It leaves out electrons, spins, defects, melting and other changes of phase, and any anharmonicity beyond the modes' shift with strain.", "At 300 K the mean linear coefficient is 9.7 × 10⁻⁶/K: −2.0 across c and 33.0 along c. The mean coefficient is 8.7 at 100 K, 9.5 at 200 K, 9.7 at 400 K and 9.8 at 500 K. By 700 K its length along an axis has changed by over 1.7%, beyond which this first-order theory isn't trusted. At face value, and if the crystal stays solid, it gives an average of 9.8 from 300 to 1000 K, which isn't counted as a result. The modes and the stiffness are kept as at 0 K, so a real crystal's coefficient usually rises further when hot.", "At 300 K the coefficient is the mean Grüneisen parameter, 0.83, times the heat capacity, 1.32 J/(K cm³), over three times the bulk modulus, 37.6 GPa by Reuss's bound, all at the volume that zero-point motion gives at 0 K. The first two multiply to the thermal pressure coefficient, by which the pressure rises at fixed volume: 1.09 MPa/K.", "The lowest third of the modes, at 51 cm⁻¹ on average, have a Grüneisen parameter of 0.45, and add 1.8 × 10⁻⁶/K to the mean coefficient. For the middle third (77 cm⁻¹) those are 0.81 and 3.2, and for the highest (98 cm⁻¹) 1.23 and 4.8.", "If the cell were held, the thermal pressure would grow by 0.67 across c and 2.09 along c, in MPa/K. The compliances that turn that into strain, at the volume of 0 K, are S₁₁ + S₁₂ = 15.1, S₁₃ = −5.76 and S₃₃ = 19.5 per TPa.", "Zero-point motion changes the static crystal's volume by +0.18%, and warming to 300 K by a further +0.72%. That takes the bulk modulus from the static crystal's 37.8 GPa to 37.1. The heat capacity at 300 K is 24.7 J/(K·mol of atoms) at constant volume, and 24.8 at constant pressure."], "on_the_method": {"caveats": ["The phonons are on a dense mesh, with the crystal pulled and pushed a little. The axes are those of its cell in P6_3/mmc, with a = 3.59 and c = 5.55 Å. The values along them are very unsure: the length of our pulls alone can part two equivalent directions by 10 × 10⁻⁶/K, as it did when hcp Zr was treated as orthorhombic. It leaves out electrons, spins, defects, melting and other changes of phase, and any anharmonicity beyond the modes' shift with strain."]}}, "run_times": {"this_calculation": ["The learned potential PET-OMat, relaxation (2 atoms): 8 s on 4 vCPUs (Intel Xeon).", "The learned potential PET-OMat, relaxation, and quasi-harmonic phonons in supercells (2-atom unit cell): 18 s on 4 vCPUs (Intel Xeon).", "Together these used 1.7 vCPU-minutes."]}}